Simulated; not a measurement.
{"formula": "Cu2TiF8", "space_group": "C2/m", "property": "Bader charges", "method": {"name": "r²SCAN+U+rVV10 (U = 3 eV on Cu and 1.4 eV on Ti), with Bader's analysis of the density", "program": "our DFT code", "known_error": "In our tests on over 100 crystals, our DFT code's and VASP's mean charges of an element differed by 0.01 e in the median, and by about 0.3 e at most, in perchlorates, where our DFT code's match a calculation with all the electrons."}, "notes": ["A Bader charge is not an oxidation state: in a salt it's usually smaller, and in an alloy it also counts how the atoms share the space.", "Our own script averages the atoms' charges, and gives any maximum of the density on a bond between two like atoms of a non-metal or metalloid to those atoms.", "The remaining notes are on the crystal's structure and ground state.", "In our tests on five chlorides and bromides, the gap in r²SCAN with a U was up to 1.5 eV too narrow. We have tested no fluoride, whose gap may be several eV too narrow.", "r²SCAN+U+rVV10 can choose the wrong magnetic order, or give one to a crystal that really has none."], "structure": {"cell": {"a": 7.968, "b": 7.014, "c": 4.76, "beta": 103.31}, "sites": [["Cu", "4i", 0.3247, 0, 0.5327], ["Ti", "2a", 0, 0, 0], ["F", "4i", 0.1693, 0, 0.7836], ["F", "4i", 0.441, 0, 0.2384], ["F", "8j", 0.1295, 0.1781, 0.255]], "relaxed_in": "r²SCAN+U+rVV10 (U = 3 eV on Cu and 1.4 eV on Ti)", "starting_structure": "a calculated one from the Alexandria database"}, "values": {"mean_charges_e": {"Cu": 1.46, "Ti": 2.6, "F": -0.69}, "mean_basin_volumes_Å3": {"Cu": 9.2, "Ti": 6.5, "F": 13.1}}, "ground_state": {"method": "r²SCAN+U+rVV10", "program": "our DFT code", "energy_above_hull_meV_per_atom": 85, "magnetic_order": "antiferromagnetic"}, "run_times": {"this_property": ["Our DFT code, r²SCAN+U+rVV10 single point with Bader charges (22 atoms, 162 k-points, spin-polarised): 39 s on 16 vCPUs (AMD EPYC)."]}}